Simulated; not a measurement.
{"molecule": "Ti(NH2)3(NMe2)", "what": "How triamido(dimethylamido)titanium ionises, takes up an electron and breaks into ions, in the gas", "formula": "C2H12N4Ti", "ligands": {"NH2": "amido", "NMe2": "dimethylamido"}, "about": "Each species is calculated as one molecule in vacuum, in its lowest form found. Molecules are chosen to fill series, and some have never been made.", "series": ["The ions of M(NH2)3(NMe2), in the gas", "The ions of Ti(NMe2)X3, in the gas", "The ions of Ti(NH2)3X, in the gas", "The ions of Ti(NH2)ₙ(NMe2), in the gas", "The ions of Ti(NH2)₄₋ₙ(NMe2)ₙ, in the gas", "Ions by the loss of NH2 from M(NH2)3(NMe2), in the gas", "Ions by the loss of X from Ti(NMe2)X3, in the gas", "Ions by the loss of NH2 from Ti(NH2)3X, in the gas", "Ions by the loss of NH2 from Ti(NH2)ₙ(NMe2), in the gas", "Ions by the loss of NH2 from Ti(NH2)₄₋ₙ(NMe2)ₙ, in the gas", "Ions by the loss of NMe2 from M(NH2)3(NMe2), in the gas", "Ions by the loss of NMe2 from Ti(NMe2)X3, in the gas", "Ions by the loss of X from Ti(NH2)3X, in the gas", "Ions by the loss of NMe2 from Ti(NH2)ₙ(NMe2), in the gas", "Ions by the loss of NMe2 from Ti(NH2)₄₋ₙ(NMe2)ₙ, in the gas"], "method": {"program": "PySCF 2.15.1, with density fitting. Our own code converges most of its orbitals, by direct minimisation, moves the atoms, and does some of its sums in a faster order.", "structures": "Relaxed in ωB97X-D3(BJ) and def2-TZVP (def2-SVP on C and H past 12 atoms), with core potentials beyond Kr, and with diffuse s and p functions for an anion. Differences of its forces gave the harmonic vibrations. Hirshfeld's charges and spins rest on spherical, spin-restricted Hartree–Fock atoms in their ground configurations, with fractional fillings.", "search": "A neutral's shapes, conformers and spins were searched with the learned potential OrbMol-v2, and then with DFT. Each ion was relaxed in its likely spins, first in def2-SVP, from the neutral's structure, from forms that the potential proposed and, with up to 8 atoms, from stretched and bent ones. NMe2⁺ also started with a hydrogen moved on to the radical's N, O or S. An ion is given in the lowest form that any start reached, even if its bonds changed. Other isomers weren't searched for, and may lie lower.", "energies": "Differences of single points on those structures, with all electrons and scalar relativity (X2C), in x2c-TZVPPall with diffuse s, p and d functions (on H, x2c-TZVPall with a diffuse s). Each electronic state is the lowest found in ωB97X-D3(BJ), and the other methods start from it. Open shells are unrestricted, and so is a singlet where that was found to lower it. The main method is ωB97M-V, whose VV10 term is added after convergence, and B2GP-PLYP is a double hybrid. Each species has the spin that is lowest in ωB97M-V, unless all three other functionals put another lower. PBE0, and r²SCAN more so, tend to spread a hole or an extra electron too widely, which makes such ions too stable. An anion counts only if it holds its electron, in ωB97M-V and at its own structure, since the energy of one that doesn't depends on the basis.", "CCSD(T)": "On BHandHLYP's determinant of the same state, in x2c-QZVPPall with diffuse s to f functions (on H, x2c-TZVPPall with diffuse s and p). The empty orbitals are cut to the natural ones with fillings over about 10⁻⁴, and MP2 adds the rest. The valence is correlated, with the outer core of groups 1 to 12 and the filled d shell of groups 13 and 14. It isn't extrapolated to a complete basis.", "shared_terms": "Every method's value includes the same spin–orbit shift, from two-component X2C with Boettger's screening, in a split-valence basis, with 30% exact and 70% non-collinear Slater exchange, whose spin part is scaled where a transition metal's spin would otherwise change. In tests that scaling itself lowered a state by up to 0.14 eV (2% of an ionisation energy), and which states had it isn't recorded. The shift can also miss much of a degenerate level's lowering, which matters most in small radicals of heavy metals. Adiabatic values and thresholds are for 0 K, with the same unscaled zero-point energies. Vertical ones have none. An affinity is positive where the anion lies below the neutral.", "neutrals_whose_search_was_refined_in_PBE0-D3(BJ)_in_dft": ["Ti(NH2)3(NMe2)", "Ti(NH2)2(NMe2)", "NH2", "Ti(NH2)3", "NMe2"]}, "checks_against_measurements": ["On 24 measured vertical ionisation energies of transition metals' compounds (d⁰ and d¹⁰ halides and oxides, metallocenes and two carbonyls), ωB97M-V is off by a mean of 0.22 eV (2.3%), which passes the limit of 5% that was set beforehand, as do its trends. It had no case like this one, so this counts as unchecked.", "On 23 measured adiabatic ionisation energies of transition metals' compounds (small oxides, carbonyls, Cp compounds and three monofluorides), ωB97M-V is off by a mean of 0.22 eV (2.9%), which passes the limit of 5% that was set beforehand, as do its trends. It had no case like this one, so this counts as unchecked.", "On 36 measured adiabatic electron affinities of transition metals' compounds (mostly oxides and carbonyls, with only two halides), ωB97M-V is off by a mean of 0.20 eV (9.8%), which passes the limit of 12% that was set beforehand, as do its trends. It had no case like this one, so this counts as unchecked.", "On 14 measured vertical detachment energies (two thirds of them of metal halides' closed-shell anions), ωB97M-V is off by a mean of 0.13 eV (2.7%), but that is too few to judge. It gave no value for 1 more. Its mean signed error is -2.0%, and its largest is 0.22 eV. Its differences between related molecules are 17% off, and 5 of the 5 that are clearly not zero have the right sign. The other methods' mean errors are PBE0-D3(BJ) 11.1% on 14, r²SCAN-D4 15.0% on 14, B2GP-PLYP-D3(BJ) 5.4% on 14, CCSD(T) 1.2% on 14.", "On 16 measured thresholds of dissociative ionisation (of halomethanes, three hydrides and three carbonyls), ωB97M-V is off by a mean of 0.25 eV (2.1%), which passes the limit of 3% that was set beforehand, as do its trends. It had no case like this one, so this counts as unchecked.", "Vertical affinities and the other thresholds have no check of their own."], "check_of_the_search": "120 of these molecules, of up to 25 atoms, were drawn at random and calculated again from other starts, with twice the search. Of 63 main-group ones, 59 kept their ionisation energies and adiabatic affinity within 0.05 eV (about 0.5% of an ionisation energy), and in 1 a value changed by over 0.2 eV or only one search found the ion. Of 57 with a transition metal, 54 kept their ionisation energies and adiabatic affinity within 0.05 eV (about 0.5% of an ionisation energy), and in none a value changed by over 0.2 eV or only one search found the ion.", "check_in_a_second_code": "Psi4 1.11 repeated ωB97M-V's single points for 56 small molecules drawn at random, from its own first guess and with no search for the electronic state. Of 99 adiabatic ionisation energies and affinities, 88 agree within 0.02 eV (about 0.2% of an ionisation energy, or 1% of an affinity), and 9 differ by over 0.1 eV. In 8 of those Psi4's total energies are the higher, as they would be if it stopped in a higher state. The median difference is 0.3 meV. ", "doubts": ["Some of these results are doubtful; see the notes after them."], "ionisation": {"vertical_ionisation_energy": {"eV": {"ωB97M-V": 8.14, "PBE0-D3(BJ)": 7.97, "r²SCAN-D4": 7.78, "B2GP-PLYP-D3(BJ)": 8.16, "CCSD(T)": 8.26}, "agreement": "They agree on its sign, and span 0.48 eV (6% of ωB97M-V's).", "of_which_eV": {"spin–orbit": 0.0}}, "adiabatic_ionisation_energy": {"eV": {"ωB97M-V": 7.16, "PBE0-D3(BJ)": 7.01, "r²SCAN-D4": 6.91, "B2GP-PLYP-D3(BJ)": 7.17, "CCSD(T)": 7.29}, "agreement": "They agree on its sign, and span 0.38 eV (5% of ωB97M-V's).", "of_which_eV": {"zero-point": -0.02, "spin–orbit": 0.0}}, "the_ion's_relaxation_from_the_neutral's_structure_in_ωB97M-V_eV": -0.96, "the_orbital_that_is_emptied_in_ωB97M-V": {"percent_on": {"N 2p": 67, "H 1s": 17, "Ti 3d": 11}, "rms_radius_Å": 1.5, "without_that_electron_it_is_a": "doublet"}}, "attachment": {"adiabatic_electron_affinity": {"eV": {"ωB97M-V": 0.36, "PBE0-D3(BJ)": 0.18, "r²SCAN-D4": -0.08, "B2GP-PLYP-D3(BJ)": 0.07, "CCSD(T)": 0.13}, "agreement": "They disagree on its sign, and span 0.44 eV (122% of ωB97M-V's).", "of_which_eV": {"zero-point": 0.1, "spin–orbit": 0.0}}, "anion's_vertical_detachment_energy": {"eV": {"ωB97M-V": 0.94, "PBE0-D3(BJ)": 0.76, "r²SCAN-D4": 0.42, "B2GP-PLYP-D3(BJ)": 0.6, "CCSD(T)": 0.69}, "agreement": "They agree on its sign, and span 0.52 eV (55% of ωB97M-V's).", "of_which_eV": {"spin–orbit": 0.0}}, "the_extra_electron's_orbital_in_the_relaxed_anion_in_ωB97M-V": {"percent_on": {"Ti 3d": 88, "H 1s": 6, "beyond the free atoms' filled and partly filled shells": 5}, "rms_radius_Å": 1.1, "without_that_electron_it_is_a": "singlet"}, "notes": ["At the neutral's structure, Ti(NH2)3(NMe2)⁻ isn't bound in these calculations, so no vertical affinity is given."]}, "breaking": {"a_threshold_is": "The least energy that an electron has to bring, for two parts at rest in their lowest forms. An ion can appear later than that, since no barrier or rate of breaking is calculated, and attachment happens only at the molecule's resonances, which aren't calculated either. A negative threshold means that the step gives out energy. To break a bond into neutrals or an ion pair, an electron usually has to excite the molecule first, which can take several eV more than the energy given. Only the breaks that are listed were calculated, and another, such as one within a ligand or the loss of H2 or HX, may need less.", "breaks": [{"parts": [{"species": "Ti(NH2)2(NMe2)", "name": "diamido(dimethylamido)titanium", "spins": {"Ti(NH2)2(NMe2)": "doublet", "Ti(NH2)2(NMe2)⁺": "singlet", "Ti(NH2)2(NMe2)⁻": "singlet"}, "in_ωB97M-V_eV": {"adiabatic ionisation energy": 6.17, "adiabatic electron affinity": -0.08}}, {"species": "NH2", "name": "amino radical", "spins": {"NH2": "doublet", "NH2⁺": "triplet", "NH2⁻": "singlet"}, "in_ωB97M-V_eV": {"adiabatic ionisation energy": 11.11, "adiabatic electron affinity": 0.67}}], "thresholds": [{"bond dissociation energy at 0 K": "Ti(NH2)3(NMe2) → Ti(NH2)2(NMe2) + NH2", "eV": {"ωB97M-V": 3.58, "PBE0-D3(BJ)": 3.57, "r²SCAN-D4": 3.68, "B2GP-PLYP-D3(BJ)": 3.81, "CCSD(T)": 3.86}, "agreement": "They agree on its sign, and span 0.29 eV (8% of ωB97M-V's).", "of_which_eV": {"zero-point": -0.19, "spin–orbit": 0.0}}, {"dissociative ionisation": "e⁻ + Ti(NH2)3(NMe2) → Ti(NH2)2(NMe2)⁺ + NH2 + 2 e⁻", "eV": {"ωB97M-V": 9.74, "PBE0-D3(BJ)": 9.6, "r²SCAN-D4": 9.56, "B2GP-PLYP-D3(BJ)": 9.67, "CCSD(T)": 9.88}, "agreement": "They agree on its sign, and span 0.32 eV (3% of ωB97M-V's).", "of_which_eV": {"zero-point": -0.11, "spin–orbit": 0.0}, "dissociation_energy_of_Ti(NH2)3(NMe2)⁺_into_these_in_ωB97M-V_eV": 2.59}, {"dissociative ionisation": "e⁻ + Ti(NH2)3(NMe2) → Ti(NH2)2(NMe2) + NH2⁺ + 2 e⁻", "eV": {"ωB97M-V": 14.68, "PBE0-D3(BJ)": 14.66, "r²SCAN-D4": 14.77, "B2GP-PLYP-D3(BJ)": 14.89, "CCSD(T)": 14.99}, "agreement": "They agree on its sign, and span 0.33 eV (2% of ωB97M-V's).", "of_which_eV": {"zero-point": -0.26, "spin–orbit": 0.0}, "dissociation_energy_of_Ti(NH2)3(NMe2)⁺_into_these_in_ωB97M-V_eV": 7.53}, {"dissociative attachment": "e⁻ + Ti(NH2)3(NMe2) → Ti(NH2)2(NMe2)⁻ + NH2", "eV": {"ωB97M-V": 3.65, "PBE0-D3(BJ)": 3.73, "r²SCAN-D4": 3.79, "B2GP-PLYP-D3(BJ)": 4.01, "CCSD(T)": 3.91}, "agreement": "They agree on its sign, and span 0.36 eV (10% of ωB97M-V's).", "of_which_eV": {"zero-point": -0.29, "spin–orbit": 0.0}, "dissociation_energy_of_Ti(NH2)3(NMe2)⁻_into_these_in_ωB97M-V_eV": 4.02}, {"dissociative attachment": "e⁻ + Ti(NH2)3(NMe2) → Ti(NH2)2(NMe2) + NH2⁻", "eV": {"ωB97M-V": 2.91, "PBE0-D3(BJ)": 3.03, "r²SCAN-D4": 3.15, "B2GP-PLYP-D3(BJ)": 3.16, "CCSD(T)": 3.14}, "agreement": "They agree on its sign, and span 0.25 eV (9% of ωB97M-V's).", "of_which_eV": {"zero-point": -0.2, "spin–orbit": 0.0}, "dissociation_energy_of_Ti(NH2)3(NMe2)⁻_into_these_in_ωB97M-V_eV": 3.27}, {"ion pair": "e⁻ + Ti(NH2)3(NMe2) → Ti(NH2)2(NMe2)⁺ + NH2⁻ + e⁻", "eV": {"ωB97M-V": 9.07, "PBE0-D3(BJ)": 9.06, "r²SCAN-D4": 9.02, "B2GP-PLYP-D3(BJ)": 9.02, "CCSD(T)": 9.15}, "agreement": "They agree on its sign, and span 0.13 eV (1% of ωB97M-V's).", "of_which_eV": {"zero-point": -0.12, "spin–orbit": 0.0}}]}, {"parts": [{"species": "Ti(NH2)3", "name": "triamidotitanium", "spins": {"Ti(NH2)3": "doublet", "Ti(NH2)3⁺": "singlet", "Ti(NH2)3⁻": "singlet"}, "in_ωB97M-V_eV": {"adiabatic ionisation energy": 6.49, "adiabatic electron affinity": -0.14}}, {"species": "NMe2", "name": "dimethylaminyl radical", "spins": {"NMe2": "doublet", "NMe2⁺": "singlet", "NMe2⁻": "singlet"}, "in_ωB97M-V_eV": {"adiabatic ionisation energy, to NMe2⁺ (rearranged)": 5.76, "adiabatic electron affinity": 0.47}, "notes": ["NMe2⁺ has 1 stretched or broken C–H bond (1.97 Å) and 1 new N–H contact at a bonding distance (1.02 Å).", "In the search's def2-SVP, the lowest form with the neutral's bonds is a triplet 3.2 eV higher, which may not be a minimum."]}], "thresholds": [{"bond dissociation energy at 0 K": "Ti(NH2)3(NMe2) → Ti(NH2)3 + NMe2", "eV": {"ωB97M-V": 3.04, "PBE0-D3(BJ)": 3.07, "r²SCAN-D4": 3.19, "B2GP-PLYP-D3(BJ)": 3.38, "CCSD(T)": 3.47}, "agreement": "They agree on its sign, and span 0.43 eV (14% of ωB97M-V's).", "of_which_eV": {"zero-point": -0.17, "spin–orbit": 0.0}}, {"dissociative ionisation": "e⁻ + Ti(NH2)3(NMe2) → Ti(NH2)3⁺ + NMe2 + 2 e⁻", "eV": {"ωB97M-V": 9.53, "PBE0-D3(BJ)": 9.44, "r²SCAN-D4": 9.37, "B2GP-PLYP-D3(BJ)": 9.64, "CCSD(T)": 9.86}, "agreement": "They agree on its sign, and span 0.49 eV (5% of ωB97M-V's).", "of_which_eV": {"zero-point": -0.08, "spin–orbit": 0.0}, "dissociation_energy_of_Ti(NH2)3(NMe2)⁺_into_these_in_ωB97M-V_eV": 2.37}, {"dissociative ionisation": "e⁻ + Ti(NH2)3(NMe2) → Ti(NH2)3 + NMe2⁺ (rearranged) + 2 e⁻", "eV": {"ωB97M-V": 8.8, "PBE0-D3(BJ)": 8.96, "r²SCAN-D4": 9.18, "B2GP-PLYP-D3(BJ)": 9.12, "CCSD(T)": 9.2}, "agreement": "They agree on its sign, and span 0.40 eV (5% of ωB97M-V's).", "of_which_eV": {"zero-point": -0.02, "spin–orbit": 0.0}, "dissociation_energy_of_Ti(NH2)3(NMe2)⁺_into_these_in_ωB97M-V_eV": 1.64}, {"dissociative attachment": "e⁻ + Ti(NH2)3(NMe2) → Ti(NH2)3⁻ + NMe2", "eV": {"ωB97M-V": 3.18, "PBE0-D3(BJ)": 3.28, "r²SCAN-D4": 3.33, "B2GP-PLYP-D3(BJ)": 3.6, "CCSD(T)": 3.53}, "agreement": "They agree on its sign, and span 0.42 eV (13% of ωB97M-V's).", "of_which_eV": {"zero-point": -0.24, "spin–orbit": 0.0}, "dissociation_energy_of_Ti(NH2)3(NMe2)⁻_into_these_in_ωB97M-V_eV": 3.54}, {"dissociative attachment": "e⁻ + Ti(NH2)3(NMe2) → Ti(NH2)3 + NMe2⁻", "eV": {"ωB97M-V": 2.58, "PBE0-D3(BJ)": 2.67, "r²SCAN-D4": 2.79, "B2GP-PLYP-D3(BJ)": 2.92, "CCSD(T)": 2.96}, "agreement": "They agree on its sign, and span 0.38 eV (15% of ωB97M-V's).", "of_which_eV": {"zero-point": -0.24, "spin–orbit": 0.0}, "dissociation_energy_of_Ti(NH2)3(NMe2)⁻_into_these_in_ωB97M-V_eV": 2.94}, {"ion pair": "e⁻ + Ti(NH2)3(NMe2) → Ti(NH2)3⁻ + NMe2⁺ (rearranged) + e⁻", "eV": {"ωB97M-V": 8.94, "PBE0-D3(BJ)": 9.17, "r²SCAN-D4": 9.32, "B2GP-PLYP-D3(BJ)": 9.34, "CCSD(T)": 9.27}, "agreement": "They agree on its sign, and span 0.40 eV (4% of ωB97M-V's).", "of_which_eV": {"zero-point": -0.09, "spin–orbit": 0.0}}]}], "notes": ["In ωB97M-V the lowest dissociative ionisation here is e⁻ + Ti(NH2)3(NMe2) → Ti(NH2)3 + NMe2⁺ (rearranged) + 2 e⁻, at 8.80 eV. It's the lowest in the other methods too.", "Of the thresholds given, the lowest whose ion keeps its own bonds is e⁻ + Ti(NH2)3(NMe2) → Ti(NH2)3⁺ + NMe2 + 2 e⁻, at 9.53 eV.", "In ωB97M-V the lowest dissociative attachment here is e⁻ + Ti(NH2)3(NMe2) → Ti(NH2)3 + NMe2⁻, at 2.58 eV. It's the lowest in the other methods too."]}, "structures": [{"species": "Ti(NH2)3(NMe2)", "spin": "singlet", "in_ωB97X-D3(BJ)": {"parts": [{"part": "Ti", "count": 1, "Hirshfeld_charge_e": 0.55}, {"part": "NH2", "count": 2, "distances_Å": {"Ti–N": 1.907}, "Hirshfeld_charge_e": -0.17}, {"part": "NH2", "count": 1, "distances_Å": {"Ti–N": 1.897}, "Hirshfeld_charge_e": -0.15}, {"part": "NMe2", "count": 1, "distances_Å": {"Ti–N": 1.868}, "Hirshfeld_charge_e": -0.07}], "angles_degrees": {"N–Ti–N": [108, 109, 115]}, "zero_point_energy_eV": 4.257, "atoms_Å": "Ti 0.000 0.000 0.000; N 1.583 0.013 -1.064; H 2.523 -0.097 -0.709; H 1.617 0.206 -2.057; N -1.107 1.544 -0.162; H -1.402 2.128 0.609; H -1.423 1.950 -1.033; N -1.031 -1.513 -0.498; H -2.041 -1.542 -0.499; H -0.654 -2.338 -0.946; C 0.260 -1.175 2.787; N 0.510 -0.157 1.791; C 1.308 0.959 2.266; H -0.347 -1.980 2.353; H 1.206 -1.613 3.161; H -0.281 -0.760 3.660; H 1.459 1.698 1.459; H 0.816 1.483 3.108; H 2.308 0.630 2.607"}}, {"species": "Ti(NH2)3(NMe2)⁺", "spin": "doublet", "⟨S²⟩_in_ωB97M-V": 0.76, "starts_relaxed": {"by the learned potential": 36, "by DFT": 2}, "in_ωB97X-D3(BJ)": {"parts": [{"part": "Ti", "count": 1, "Hirshfeld_charge_e": 0.66, "Hirshfeld_spin": -0.02}, {"part": "NH2", "count": 2, "distances_Å": {"Ti–N": 1.852}, "Hirshfeld_charge_e": -0.02, "Hirshfeld_spin": 0.04}, {"part": "NH2", "count": 1, "distances_Å": {"Ti–N": 1.851}, "Hirshfeld_charge_e": -0.03, "Hirshfeld_spin": 0.0}, {"part": "NMe2", "count": 1, "distances_Å": {"Ti–N": 2.103}, "Hirshfeld_charge_e": 0.42, "Hirshfeld_spin": 0.93}], "angles_degrees": {"N–Ti–N": [102, 103, 105, 115]}, "zero_point_energy_eV": 4.234, "atoms_Å": "Ti 0.000 0.000 0.000; N -0.046 0.706 1.712; H 0.675 0.566 2.413; H -0.829 1.196 2.133; N -1.660 -0.238 -0.786; H -2.527 0.200 -0.491; H -1.860 -0.915 -1.515; N 1.175 -1.412 -0.226; H 1.073 -2.150 -0.916; H 1.931 -1.650 0.409; C 2.045 1.550 -1.872; N 0.816 1.581 -1.122; C 0.102 2.833 -1.161; H 2.743 2.304 -1.463; H 1.849 1.833 -2.923; H 2.504 0.556 -1.828; H -0.184 3.062 -2.203; H -0.800 2.793 -0.538; H 0.757 3.650 -0.809"}}, {"species": "Ti(NH2)3(NMe2)⁻", "spin": "doublet", "⟨S²⟩_in_ωB97M-V": 0.75, "starts_relaxed": {"by the learned potential": 36, "by DFT": 3}, "in_ωB97X-D3(BJ)": {"parts": [{"part": "Ti", "count": 1, "Hirshfeld_charge_e": 0.37, "Hirshfeld_spin": 0.89}, {"part": "NH2", "count": 3, "distances_Å": {"Ti–N": 2.005}, "Hirshfeld_charge_e": -0.32, "Hirshfeld_spin": 0.03}, {"part": "NMe2", "count": 1, "distances_Å": {"Ti–N": 1.996}, "Hirshfeld_charge_e": -0.4, "Hirshfeld_spin": 0.03}], "angles_degrees": {"N–Ti–N": [105, 106, 107, 115, 117]}, "zero_point_energy_eV": 4.156, "atoms_Å": "Ti 0.000 0.000 0.000; N 1.559 0.495 -1.160; H 2.498 0.128 -1.054; H 1.471 0.830 -2.114; N -1.382 1.430 -0.230; H -2.348 1.347 0.066; H -1.176 2.417 -0.334; N -0.900 -1.752 -0.374; H -1.540 -1.907 -1.145; H -0.546 -2.658 -0.086; C 0.083 -0.885 2.903; N 0.740 -0.164 1.847; C 1.797 0.668 2.355; H -0.730 -1.507 2.493; H 0.778 -1.564 3.457; H -0.366 -0.213 3.675; H 2.277 1.222 1.530; H 1.440 1.421 3.100; H 2.594 0.080 2.873"}}], "notes_on_the_results": {"doubts": ["ωB97M-V is 0.43 eV from CCSD(T) for Ti(NH2)3(NMe2) → Ti(NH2)3 + NMe2 (and over 0.35 eV for 3 more thresholds), so the main value is unsure.", "The methods disagree on the spin of Ti(NH2)2(NMe2)⁻: the triplet is lower in PBE0-D3(BJ) and B2GP-PLYP-D3(BJ), by up to 0.10 eV. The relaxed Ti(NH2)2(NMe2)⁻ is taken as the singlet in every method.", "In ωB97M-V, Ti(NH2)2(NMe2)⁻ is a mixture of spins (⟨S²⟩ is 0.36, against 0.00 for a pure singlet), and no energy is corrected for that.", "The methods disagree on the spin of Ti(NH2)3⁻: the triplet is lower in PBE0-D3(BJ) and B2GP-PLYP-D3(BJ), by up to 0.10 eV. The relaxed Ti(NH2)3⁻ is taken as the singlet in every method.", "In ωB97M-V, Ti(NH2)3⁻ is a mixture of spins (⟨S²⟩ is 0.34, against 0.00 for a pure singlet), and no energy is corrected for that."]}, "run_times": ["ωB97X-D3(BJ) relaxations of a neutral species, with its vibrations, and its single points in four functionals and with spin–orbit coupling, and its ions at that structure, its Hartree–Fock orbitals and its dipole in small fields, in PySCF, 2 runs (16 to 19 atoms): 981 to 1,159 s each on 8 vCPUs (AMD EPYC).", "CCSD(T) in a quadruple-zeta basis, in PySCF, 4 runs (19 atoms): 1,231 to 9,033 s each on 32 vCPUs (AMD EPYC, Intel Xeon).", "search over the ions' shapes, conformers and spins, with the learned potential OrbMol-v2, 5 runs (3 to 19 atoms): 16 to 171 s each on 4 vCPUs (AMD EPYC).", "ωB97X-D3(BJ) relaxations of a cation, with its vibrations, and its single points in four functionals and with spin–orbit coupling, in PySCF, 2 runs (16 to 19 atoms): 544 to 1,122 s each on 8 vCPUs (AMD EPYC, Intel Xeon).", "ωB97X-D3(BJ) relaxations of an anion, with its vibrations, and its single points in four functionals and with spin–orbit coupling, in PySCF, 2 runs (16 to 19 atoms): 1,688 to 2,355 s each on 8 vCPUs (AMD EPYC).", "CCSD(T) in a quadruple-zeta basis, in PySCF, with no result as it passed its time limit: 21,604 s on 32 vCPUs (AMD EPYC).", "CCSD(T) in a quadruple-zeta basis, in PySCF (19 atoms): 12,823 s on 60 vCPUs (AMD EPYC).", "CCSD(T) in a quadruple-zeta basis, in PySCF, 10 runs (10 to 16 atoms): 95 to 7,874 s each on 16 vCPUs (AMD EPYC).", "ωB97X-D3(BJ) relaxations of a neutral species, with its vibrations, and its single points in four functionals and with spin–orbit coupling, and its ions at that structure, its Hartree–Fock orbitals and its dipole in small fields, in PySCF, 3 runs (3 to 10 atoms): 36 to 827 s each on 4 vCPUs (AMD EPYC).", "CCSD(T) in a quadruple-zeta basis, in PySCF, 6 runs (3 to 9 atoms): 9 to 250 s each on 4 vCPUs (AMD EPYC, Intel Xeon).", "ωB97X-D3(BJ) relaxations of a cation, with its vibrations, and its single points in four functionals and with spin–orbit coupling, in PySCF, 3 runs (3 to 10 atoms): 22 to 570 s each on 4 vCPUs (AMD EPYC, Intel Xeon).", "ωB97X-D3(BJ) relaxations of an anion, with its vibrations, and its single points in four functionals and with spin–orbit coupling, in PySCF, 3 runs (3 to 10 atoms): 26 to 1,428 s each on 4 vCPUs (AMD EPYC)."]}